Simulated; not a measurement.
{"formula": "Ba2HoUO6", "space_group": "I4/m", "property": "effective masses", "method": {"name": "r²SCAN+U without spin–orbit coupling or phonons, as the bare bands' conductivity masses, averaged over each edge's carriers at 300 K", "program": "Our DFT code and BoltzTraP2 26.3.1"}, "notes": ["A carrier's mass is the harmonic mean over directions.", "The distance to the next band is the least at one k-point, among the states within 0.1 eV of the edge.", "The masses are averaged over magnetic domains.", "Real 4f levels, which are left out, can lie within the gap, and then take the place of a band edge.", "The moments are held in their order, which a real crystal may have lost at 300 K. Another order, even of nearly the same energy, can halve or double a heavy mass.", "Values are capped at 50 mₑ. A heavier mass is only rough, and the interpolation's noise can make it far too light.", "These masses can depend strongly on the U, and with the same U two codes differed by a quarter in one of our tests. Real carriers in such a crystal may hop as small polarons, which are left out.", "In reality an actinide's 5f bands are much changed by spin–orbit coupling and by correlation, which are left out, so the figures for any edge that is made of them are only a rough guide.", "The remaining notes are on the crystal's structure and ground state.", "Ho is calculated as trivalent, with its 4f electrons held in the core, so their moment and levels are left out. Its PAW file is pslibrary's, regenerated with an added f projector that was set by agreement with VASP.", "The ground state's moments on uranium are the spins alone, without the orbital moments that spin–orbit coupling brings. The real moments on uranium, and their order, may be quite different, or they may vanish.", "The ground state's band edges weren't searched for again with spin–orbit coupling, so its gap with that may be too wide. VASP's runs for spin–orbit coupling didn't start from the ground state's filling of the orbitals, and with a U they may have ended in others.", "In our tests on UO₂, CeO₂ and CeF₃, the gap in r²SCAN+U was about 1 to 3 eV too narrow (against the measured gaps in Chen and Kaltsoyannis, J. Phys. Chem. C 126, 11426, 2022; Lukens et al., Chemical Science, 2023; and Itoh et al., Journal of Luminescence, 2009).", "With spin–orbit coupling a gap in r²SCAN+U is usually too narrow, so it needn't be nearer the real one than the gap without.", "The ground state's values with spin–orbit coupling are our DFT code's without it, plus the changes that VASP finds in r²SCAN+U, since our DFT code can't add it with our PAW files that hold 4f electrons in the core.", "r²SCAN+U can choose the wrong magnetic order, or give one to a crystal that really has none."], "caution": "Some of these results are doubtful; see the notes after them.", "structure": {"cell": {"a": 6.105, "c": 8.788}, "sites": [["Ba", "4d", 0, 0.5, 0.25], ["Ho", "2a", 0, 0, 0], ["U", "2b", 0, 0, 0.5], ["O", "4e", 0, 0, 0.2547], ["O", "8h", 0.2051, 0.3052, 0]], "relaxed_in": "r²SCAN+U (U = 1 eV on uranium)", "starting_structure": "a calculated one from the Alexandria database"}, "values": {"electron_mass_mₑ": 3.4, "electron_masses_by_direction_mₑ": {"in the ab plane": 3.8, "along c": 2.9}, "electron_density_of_states_mass_mₑ": 6.7, "effective_density_of_conduction_states_at_300_K_per_cm3": 4.4e+20, "distance_to_the_next_conduction_band_of_its_spin_eV": 0.03, "hole_mass_mₑ": "over 50", "hole_masses_by_direction_mₑ": {"in the ab plane": "over 50", "along c": "over 50"}, "hole_density_of_states_mass_mₑ": 35, "effective_density_of_valence_states_at_300_K_per_cm3": 5.3e+21, "distance_to_the_next_valence_band_of_its_spin_eV": 1.33}, "ground_state": {"method": "r²SCAN+U", "program": "our DFT code", "energy_above_hull_meV_per_atom": 0, "magnetic_order_without_4f_moments": "antiferromagnetic", "kind_of_order_is_decided_in_this_method": false}, "notes_on_the_results": {"notes": ["Holes: 2200 mₑ in the ab plane and 5200 along c, with a harmonic mean of 2800. Their density-of-states mass, with all bands and valleys, is 35.4 mₑ. At the edge's own wavevector, the next band of its spin lies 1.52 eV lower. Among the states within 0.1 eV of the edge, that vertical distance falls to about 1.33 eV.", "The magnetic cell is twice as large as the crystal's primitive cell. That folds the bands, so the next band can be the same one, brought from another wavevector.", "The remaining notes are on the crystal's structure and ground state.", "The magnetic order is undecided, since the lowest states are too close to rank with confidence.", "The gap depends on the order: in r²SCAN+U and on the same k-points, another state, with a net moment of 1.0 μB per formula unit, has a gap that is 0.07 eV narrower."], "on_the_method": {"known_error": "We have no test on magnets or on bands as narrow as its electrons' and holes', whose masses depend strongly on the functional and the U, and whose real carriers often hop as small polarons."}}, "run_times": {"this_property": ["Our DFT code, r²SCAN+U single point with band energies, 6 runs (20 atoms, 108 k-points, spin-polarised): from 1.9 min (bands at 1 k-point) to 4.0 min (bands at 298 k-points) on 16 vCPUs (Intel Xeon), summing to 20 min.", "BoltzTraP2, band interpolation and Boltzmann transport (20 atoms, 20 bands, 607 irreducible k-points): 11 s on 4 vCPUs (Intel Xeon).", "Together these used 5.2 vCPU-hours."]}}